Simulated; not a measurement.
{"what": "The passage of one Cl₂ molecule from the gas through graphene with a six-atom hole (one ring) whose 6 rim atoms are replaced by O.", "series": ["Gases through graphene with a six-atom hole (one ring) whose 6 rim atoms are replaced by O (the gas changes)", "Cl₂ through openings in graphene (the opening changes)"], "method": "Plane-wave PAW DFT in VASP 6.6.1, with Gaussian smearing of 0.05 eV, and a correction of the energy for the cell's dipole. Structures, and every value that names no other method, are from r²SCAN+rVV10 on a shifted 2×2 k-mesh, at its own lattice constant. Structures, paths and vibrations are on quicker settings (450 eV, coarser grids and softer datasets), and the values under energies are single points at 500 eV. At each minimum and top the next lower total moment was tried too. So was the next higher, if the free guest and the empty sheet have that much, if moments were opposed, or if the gap for turning a spin was under 1.2 eV. Where a low-lying state had two or more unpaired electrons on separate atoms, one start with those opposed was tried as well. The values of HSE06+D3(BJ), rev-vdW-DF2, RPBE+D3(0) are single points at those structures, from r²SCAN+rVV10's lowest spin state and any of another total within 0.4 eV, and not their own minima or saddles. D3 is added by the library dftd3, with no three-body term. Each value under energies includes the change that r²SCAN+rVV10 gave on a shifted 4×4 k-mesh. The periodic cell is neutral, with one guest, and the sheet free-standing, with no substrate or field. Spin is collinear, with no spin–orbit coupling. Energies are static, with no zero-point or thermal terms, except where they say so.", "search": "The learned potential PET-MAD-S 1.6 proposed the structures. It relaxed the gas from 36 random places and turns within the sheet, each at a fixed height and within 3.0 Å of the defect's middle, and from ten above it. From 1 of the lowest of those in which the gas and the sheet stayed whole, it pulled the gas out to both sides, which gave 1 whole way through. r²SCAN+rVV10 followed the lowest from end to end, by our own optimiser: each image was relaxed across the path, with a spring to its proposed place, and the saddles of any highest humps were then converged with no spring. A saddle's order was tested only in the gas's own vibrations. Minima were relaxed in r²SCAN+rVV10 with every atom free and the cell fixed. No way was tried on which the gas comes out in pieces or changes atoms with the sheet, and reactions weren't searched for, so a lower route or minimum may exist.", "lab_check": "This kind missed four of its five marks against measurements, in r²SCAN+rVV10, one of them only for want of two rates. The barriers out of bilayer silica's cage for Ar, Kr and Xe are 1% under, 11% over and 22% over those that we infer from release temperatures on Ru (Zhong et al., Adv. Funct. Mater. 29, 1806583), so their rise from Ar to Xe is 57% too steep. Ten wells on graphene are 19% deeper in all than values scaled from graphite's, and neon's twice as deep. Three wells' heights are within 4%. Of twelve measured limits on rates through perfect sheets, ten are met, and for two we have no rate. We found no measured barrier for a known vacancy, boundary or hole, so those are unchecked.", "known_errors": "The search can miss a lower path or minimum. Eight random cases were searched again, harder and from another seed: seven gave the same within 2 meV, and one a top 16% higher. In cells 1.8 times as large, three cases on graphene and h-BN had tops and wells within 7%. The other functionals are at the main one's lattice constant, so part of their spread is strain. In graphene and h-BN, RPBE gains about 0.8 eV for each Å by which the sheet's bonds lengthen in all, which can be most of a low barrier, and rev-vdW-DF2 a third of that. On the chalcogenides that turns the relaxations' noise into up to 0.01 eV, or all of helium's well. ", "definitions": "Energies count from the free, relaxed gas and the empty sheet, unless they say otherwise. The path runs from above the sheet to below it. A height is that of the gas's centre of mass over the sheet's middle plane, as that lies about the opening. A well is a minimum in which the gas is whole, and none of its atoms lies within 1.2 times their covalent radii's sum of one of the sheet's. A minimum that fails that test counts as bonded, but for a noble gas's. The energy that is simply called the well's is that of the lowest before the path's first hump, or where the faces are alike, of any deeper one after its last, whose mirror image would come first. One within the opening is any between the first and last humps, and can lie outside the sheet. The contacts are the shortest, and the tightest for the atoms' covalent radii, and needn't be whole shells. An element's widening is the mean move, away from the gas and within the sheet's plane, of its atom that is nearest to the gas and any up to 0.3 Å further. A tilt is the angle of the molecule's axis from the upward normal.", "empty_sheet": {"cell": "C60O6", "lattice_constant_A": 2.456, "faces_are_alike": true, "widest_straight_channel_radius_to_the_nuclei_A": 2.82, "buckling_A": 0.0, "cell_moment_muB": 0, "about": "It was relaxed from the lowest form that an earlier search, in our DFT code, had found from starts near the plain cut. One whose atoms have hopped to other sites could be lower.", "largest_move_as_the_opening_relaxed_A": 0.04}, "free_gas": {"bonds_A": ["Cl–Cl 1.980"], "moment_muB": 0}, "outcome": "The search met a minimum in which the gas has broken, 0.29 eV over the free gas in r²SCAN+rVV10, which includes any change in the sheet's own form. In it, Cl and Cl have no bond to the sheet. The barrier to that wasn't calculated.", "energies": {"top_over_the_free_gas_eV": {"r²SCAN+rVV10": 0.41, "HSE06+D3(BJ)": 0.43, "rev-vdW-DF2": 0.47, "RPBE+D3(0)": 0.71}, "well_over_the_free_gas_eV": {"r²SCAN+rVV10": -0.273, "HSE06+D3(BJ)": -0.248, "rev-vdW-DF2": -0.256, "RPBE+D3(0)": -0.2}, "well_within_the_opening_over_the_free_gas_eV": {"r²SCAN+rVV10": 0.141, "HSE06+D3(BJ)": 0.214, "rev-vdW-DF2": 0.223, "RPBE+D3(0)": 0.46}, "bonded_minimum_over_the_free_gas_eV": {"r²SCAN+rVV10": 0.293, "HSE06+D3(BJ)": 0.754, "rev-vdW-DF2": 0.248, "RPBE+D3(0)": 0.25}, "top_over_the_well_eV": {"r²SCAN+rVV10": 0.68, "HSE06+D3(BJ)": 0.68, "rev-vdW-DF2": 0.73, "RPBE+D3(0)": 0.91}, "top_over_the_well_within_the_opening_eV": {"r²SCAN+rVV10": 0.269, "HSE06+D3(BJ)": 0.214, "rev-vdW-DF2": 0.251, "RPBE+D3(0)": 0.245}}, "agreement": {"top_over_the_free_gas": "The 4 functionals span 0.30 eV (73% of r²SCAN+rVV10's value), and agree on the sign.", "well_over_the_free_gas": "The 4 functionals span 0.073 eV (27% of r²SCAN+rVV10's value), and agree on the sign.", "note": "At the top the sheet's bonds are 0.14 Å shorter in all than when it is empty. By a fit across our cases, that alone raises RPBE+D3(0)'s value by about 0.1 eV, as the sheet isn't at its own lattice constant, so the spread here isn't that of the fully relaxed methods."}, "the_gas's_vibrations_per_cm": {"about": "Harmonic, with the sheet held still, and negative where imaginary. Those under about 100 are within the noise.", "free": [555], "at_the_top": [-28, 49, 190, 192, 556], "along_the_path": -70}, "what_zero_point_energy_would_add_to_the_top_eV": 0.03, "rates": {"about": "Passages a second through one opening, from the gas at 1 bar, by harmonic transition-state theory with no tunnelling: the prefactor times exp(−top/kT). The prefactor has the ideal gas's free energy, and its vibrations and zero-point energy, free and at the top, with the sheet held still and soft or imaginary modes taken as at least 50 cm⁻¹. It counts one saddle, however many alike there are, and assumes that the opening is empty, so it's rough, by a factor of ten or more. A method whose rate would exceed that at which the gas arrives at the channel is left out.", "at_25_C": {"the_gas's_entropy_J_per_mol_K": 223, "log10_of_arrivals_per_s": 8.7, "log10_of_the_prefactor_per_s": 4.1, "log10_of_the_rate_per_s": {"r²SCAN+rVV10": -2.9, "HSE06+D3(BJ)": -3.2, "rev-vdW-DF2": -3.9, "RPBE+D3(0)": -7.9}, "spread_in_decades": 5.1}, "at_400_C": {"the_gas's_entropy_J_per_mol_K": 252, "log10_of_arrivals_per_s": 8.5, "log10_of_the_prefactor_per_s": 4.6, "log10_of_the_rate_per_s": {"r²SCAN+rVV10": 1.5, "HSE06+D3(BJ)": 1.4, "rev-vdW-DF2": 1.1, "RPBE+D3(0)": -0.7}, "spread_in_decades": 2.2}}, "well_before_the_top": {"height_A": 2.37, "from_the_axis_A": 0.61, "tilt_degrees": 54, "own_bonds_A": ["Cl–Cl 1.987"], "closest_contacts_A": ["Cl to O 3.19", "Cl to O 3.21", "Cl to O 3.34", "Cl to O 3.38", "Cl to O 3.40", "Cl to O 3.49"], "bader_charge_e": 0.0, "largest_move_of_a_sheet_atom_A": 0.03, "cell_moment_muB": 0}, "well_within_the_opening": {"height_A": 0.01, "from_the_axis_A": 0.0, "tilt_degrees": 0, "own_bonds_A": ["Cl–Cl 1.977"], "closest_contacts_A": ["Cl to O 3.01", "Cl to O 3.01", "Cl to O 3.01", "Cl to O 3.01", "Cl to O 3.01", "Cl to O 3.01"], "bader_charge_e": 0.02, "widening_A": {"O": 0.02}, "largest_move_of_a_sheet_atom_A": 0.02, "cell_moment_muB": 0}, "bonded_minimum": {"own_bonds_A": ["Cl–Cl broken"], "closest_contacts_A": ["Cl to C 2.66", "Cl to C 2.67", "Cl to C 2.75", "Cl to C 2.76"], "bader_charge_e": -1.05, "largest_move_of_a_sheet_atom_A": 0.06, "cell_moment_muB": 0, "largest_opposed_moments_in_the_atoms'_spheres_muB": {"r²SCAN+rVV10": [0.17, -0.17], "HSE06+D3(BJ)": [0.2, -0.2], "rev-vdW-DF2": [0.14, -0.14], "RPBE+D3(0)": [0.14, -0.14]}}, "top_of_the_path": {"height_A": -1.02, "from_the_axis_A": 0.19, "tilt_degrees": 11, "own_bonds_A": ["Cl–Cl 1.969"], "closest_contacts_A": ["Cl to O 2.85", "Cl to O 2.85", "Cl to O 2.85", "Cl to O 2.85", "Cl to O 2.85", "Cl to O 2.85"], "bader_charge_e": 0.01, "widening_A": {"O": 0.02}, "largest_move_of_a_sheet_atom_A": 0.05, "cell_moment_muB": 0, "energy_of_deforming_the_sheet_alone_eV": 0.03}, "path": {"about": "In r²SCAN+rVV10 on the quicker settings and the coarser mesh, with the smearing's entropy. Here energies count from the first image, in which the gas is already near the sheet, at about -0.13 eV from the free gas. The images include the saddles that were climbed. The others are only roughly relaxed, on springs, and can lie a few per cent over those. Of two humps that mirror each other only one was climbed.", "images_height_A": [3.59, 3.06, 2.53, 2.12, 1.67, 1.26, 0.78, 0.28, -0.25, -1.02, -1.63, -2.05, -2.53, -3.06, -3.59], "images_eV": [0.0, -0.06, -0.13, -0.11, 0.16, 0.5, 0.52, 0.33, 0.32, 0.55, 0.18, -0.09, -0.13, -0.07, 0.0], "images_tilt_degrees": [52, 57, 57, 51, 35, 17, 7, 1, 1, 11, 36, 52, 55, 52, 51], "saddles": [{"height_A": -1.02, "eV": 0.55}]}, "structures": {"about": "Cartesian positions in Å, from r²SCAN+rVV10, of the guest and then of 24 of the sheet's atoms about its way.", "cell": [[14.737, 0.0, 0.0], [-7.368, 12.762, 0.0], [0.0, 0.0, 14.0]], "empty": ["C -1.21 3.51 0.00", "O 0.00 2.82 0.00", "C 2.43 -2.81 0.00", "C 3.66 -3.53 0.00", "O 2.45 -1.41 0.00", "O 2.45 1.41 0.00", "C 3.65 0.70 0.00", "C 1.21 3.51 0.00", "C 2.43 2.81 0.00", "C 3.65 -0.70 0.00", "C 4.89 -1.40 0.00", "C -3.66 -3.53 0.00", "C -4.89 -1.40 0.00", "C -3.65 0.70 0.00", "C -1.23 -4.94 0.00", "C -2.43 -2.81 0.00", "C -1.21 -3.51 0.00", "C -3.65 -0.70 0.00", "O -2.45 -1.41 0.00", "O -2.45 1.41 0.00", "C -2.43 2.81 0.00", "C 1.23 -4.94 0.00", "O 0.00 -2.82 0.00", "C 1.21 -3.51 0.00"], "well_before_the_top": ["Cl 0.12 0.16 1.79", "Cl -0.82 -1.16 2.94", "C -1.21 3.51 0.00", "O 0.00 2.82 0.00", "C 2.43 -2.81 -0.01", "C 3.66 -3.53 0.00", "O 2.45 -1.41 -0.02", "O 2.44 1.41 0.01", "C 3.65 0.70 0.00", "C 1.21 3.51 0.00", "C 2.43 2.81 0.00", "C 3.65 -0.70 0.00", "C 4.89 -1.40 0.00", "C -3.66 -3.53 0.00", "C -4.89 -1.40 0.00", "C -3.65 0.70 -0.01", "C -1.23 -4.93 0.00", "C -2.43 -2.80 -0.01", "C -1.21 -3.51 -0.01", "C -3.65 -0.70 -0.01", "O -2.45 -1.41 -0.03", "O -2.45 1.41 -0.02", "C -2.43 2.80 -0.01", "C 1.23 -4.94 0.00", "O 0.00 -2.82 -0.02", "C 1.21 -3.51 -0.01"], "well_within_the_opening": ["Cl 0.00 0.00 -0.98", "Cl 0.00 0.00 1.00", "C -1.22 3.52 0.00", "O 0.00 2.84 0.00", "C 2.44 -2.81 0.00", "C 3.66 -3.54 0.00", "O 2.46 -1.42 0.00", "O 2.46 1.42 0.00", "C 3.65 0.70 0.00", "C 1.22 3.52 0.00", "C 2.44 2.81 0.00", "C 3.65 -0.70 0.00", "C 4.89 -1.40 0.00", "C -3.66 -3.54 0.00", "C -4.89 -1.40 0.00", "C -3.65 0.70 0.00", "C -1.23 -4.94 0.00", "C -2.44 -2.81 0.00", "C -1.22 -3.52 0.00", "C -3.65 -0.70 0.00", "O -2.46 -1.42 0.00", "O -2.46 1.42 0.00", "C -2.44 2.81 0.00", "C 1.23 -4.94 0.00", "O 0.00 -2.84 0.00", "C 1.22 -3.52 0.00"], "bonded_minimum": ["Cl 1.67 -3.21 2.64", "Cl -1.93 3.09 -2.64", "C -1.20 3.52 -0.02", "O -0.01 2.84 0.04", "C 2.45 -2.80 0.03", "C 3.67 -3.54 0.00", "O 2.46 -1.43 -0.04", "O 2.44 1.41 0.00", "C 3.64 0.70 0.00", "C 1.21 3.51 0.01", "C 2.43 2.80 0.00", "C 3.65 -0.71 0.00", "C 4.89 -1.41 0.00", "C -3.65 -3.53 0.00", "C -4.88 -1.40 0.00", "C -3.65 0.71 0.01", "C -1.23 -4.94 0.00", "C -2.43 -2.80 0.00", "C -1.21 -3.51 -0.01", "C -3.64 -0.70 0.00", "O -2.44 -1.41 0.00", "O -2.46 1.43 0.05", "C -2.45 2.80 -0.03", "C 1.23 -4.94 -0.01", "O 0.01 -2.84 -0.05", "C 1.20 -3.52 0.04"], "top_of_the_path": ["Cl 0.05 -0.37 -1.97", "Cl 0.00 0.00 -0.04", "C -1.22 3.52 0.00", "O 0.00 2.85 0.01", "C 2.44 -2.81 0.01", "C 3.66 -3.54 0.00", "O 2.47 -1.42 0.02", "O 2.47 1.42 0.01", "C 3.66 0.70 0.00", "C 1.22 3.52 0.00", "C 2.44 2.81 0.00", "C 3.66 -0.71 0.00", "C 4.90 -1.40 0.00", "C -3.66 -3.54 0.00", "C -4.90 -1.40 0.00", "C -3.66 0.70 0.00", "C -1.23 -4.94 0.01", "C -2.44 -2.81 0.01", "C -1.22 -3.52 0.01", "C -3.66 -0.71 0.00", "O -2.47 -1.42 0.01", "O -2.47 1.42 0.01", "C -2.44 2.81 0.00", "C 1.23 -4.94 0.01", "O 0.00 -2.85 0.04", "C 1.22 -3.52 0.02"]}, "run_times": ["r²SCAN+rVV10 relaxations of the perfect sheet's unit in VASP, at eight lattice constants (2 atoms): 292 s on 8 vCPUs (AMD EPYC).", "r²SCAN+rVV10 relaxation in VASP, with any trials of other spin states, 7 runs (66 to 68 atoms): 544 to 19,263 s each on 16 vCPUs (AMD EPYC, Intel Xeon).", "r²SCAN+rVV10 relaxation in VASP, with any trials of other spin states (2 atoms): 203 s on 8 vCPUs (Intel Xeon).", "a search for resting places and paths, by the learned potential PET-MAD-S 1.6 (68 atoms): 402 s on 8 vCPUs (AMD EPYC).", "r²SCAN+rVV10 relaxation of one image across its path, in VASP, 16 runs (68 atoms): 279 to 1,264 s each on 16 vCPUs (AMD EPYC, Intel Xeon).", "r²SCAN+rVV10 search for a saddle in VASP, with the guest's vibrations and any trials of other spin states there (68 atoms): 1,800 s on 16 vCPUs (AMD EPYC).", "single points in VASP, with any trials of other spin states, by r²SCAN+rVV10, rev-vdW-DF2, RPBE+D3(0), 5 runs (66 to 68 atoms): 1,682 to 7,489 s each on 16 vCPUs (AMD EPYC, Intel Xeon).", "single points in VASP, with any trials of other spin states, by r²SCAN+rVV10, HSE06+D3(BJ), 5 runs (66 to 68 atoms): 1,515 to 4,245 s each on 32 vCPUs (AMD EPYC, Intel Xeon).", "single points in VASP, with any trials of other spin states, by r²SCAN+rVV10 (66 atoms): 460 s on 16 vCPUs (AMD EPYC).", "the guest's vibrations by finite differences, in r²SCAN+rVV10, in VASP (2 atoms): 453 s on 8 vCPUs (AMD EPYC).", "single points in VASP, with any trials of other spin states, by r²SCAN+rVV10, rev-vdW-DF2, RPBE+D3(0) (2 atoms): 192 s on 8 vCPUs (AMD EPYC).", "single points in VASP, with any trials of other spin states, by r²SCAN+rVV10, HSE06+D3(BJ) (2 atoms): 138 s on 8 vCPUs (AMD EPYC).", "single points in VASP, with any trials of other spin states, by r²SCAN+rVV10 (2 atoms): 56 s on 8 vCPUs (AMD EPYC)."]}